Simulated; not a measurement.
{"formula": "Bi2InO4F", "space_group": "C2/m", "property": "refractive index and optical absorption", "method": {"name": "r²SCAN by independent particles, moved to HSE06's gap, without excitons, local fields, phonons or spin–orbit coupling", "program": "dft", "known_error": "In our tests on 54 crystals with direct gaps over 1.2 eV, it missed the refractive index measured below the gap by 3% on average, while Abbe numbers were about a quarter too high, and absorption near the edge was often only half the measured."}, "notes": ["If p, d or f levels of Bi form a band edge, spin–orbit coupling mixes them, which can brighten a weak or forbidden transition, though not one that parity forbids, and can shrink the spread between polarisations.", "The onsets share the error of HSE06's gap. In our tests on 56 compounds of Tl, Pb or Bi, HSE06 without spin–orbit coupling missed the measured gap by 0.5 eV on average, and was usually too wide.", "Coordinates of k are in the reciprocal axes of the conventional cell.", "The remaining notes are on the crystal's structure and ground state.", "With spin–orbit coupling a gap in r²SCAN is usually too narrow, so it needn't be nearer the real one than the gap without."], "caution": "Some of these results are doubtful; see the notes after them.", "values": {"refractive_index_at_long_wavelengths": 2.27, "electronic_permittivity": 5.15, "refractive_index_at_589_nm": 2.35, "refractive_index_at_589_nm_by_polarisation": {"nearly perpendicular to the bc plane": 2.31, "at 3° from c": 2.37, "along b": 2.38}, "birefringence_at_long_wavelengths": 0.072, "birefringence_at_589_nm": 0.075, "abbe_number": 21, "onset_of_direct_absorption_at_1_per_μm_eV": 3.77, "onset_above_band_gap_eV": 0.37, "onset_of_direct_absorption_at_10_per_μm_eV": 4.41, "direct_absorption_at_589_nm_per_μm": 0, "efficiency_of_an_ideal_solar_cell_0.5_μm_thick_by_direct_absorption_percent": 0.8}, "structure": {"cell": {"a": 10.642, "b": 3.423, "c": 6.812, "beta": 114.89}, "sites": [["Bi", "4i", 0.1958, 0, 0.7023], ["In", "2a", 0, 0, 0], ["O", "4i", 0.1746, 0, 0.3223], ["O", "4i", 0.377, 0, 0.034], ["F", "2d", 0, 0.5, 0.5]], "relaxed_in": "r²SCAN", "starting_structure": "a calculated one, made by putting other elements into a structure from the Materials Project or the Crystallography Open Database and relaxing it with the learned potential PET-OMat"}, "ground_state": {"method": "r²SCAN", "program": "dft", "energy_above_hull_meV_per_atom": 51, "magnetic_order": "none"}, "notes_on_the_results": {"notes": ["Every transition is moved up by 0.67 eV, which makes the least direct gap 3.45 eV, as in HSE06. The band gap in HSE06 is 3.39 eV, and without phonons nothing is absorbed between the two.", "The transition across r²SCAN's least direct gap, at a point near k = (0.65, 0, −0.48), is weak: its Kane energy 2|p|²/m is 0.37 eV, as a mean over polarisations. The first transition at that point whose mean Kane energy is 1 eV or more lies 0.46 eV higher.", "Direct absorption that is under 1 per μm, but can still matter in a thick piece, begins at the least direct gap of 3.45 eV.", "Some polarisation reaches 1 per μm at 3.47 eV, and at 4.51 eV all of them do, a spread of 1.03 eV. The first polarisation lies perpendicular to the bc plane and the last along b, 90° apart.", "Up to 10 eV, the mean ε₂, smoothed by 0.1 eV, has peaks of 7.7 at 6.1 eV and 7.3 at 7.3 eV.", "Spin–orbit coupling, which is left out, narrows the least direct gap by 0.23 eV, and may move the onsets by as much.", "The remaining notes are on the crystal's structure and ground state.", "Without spin–orbit coupling, a wide gap in r²SCAN of an oxide of Bi is typically within about 10% of the measured edge of absorption."]}, "run_times": {"this_property": ["HSE06 single point with band energies (8 atoms, 108 k-points, bands at 7 k-points): 12 s on 16 vCPUs (AMD EPYC).", "r²SCAN single point with independent-particle optics (8 atoms, 160 k-points, 80-point k-mesh for the optics, 62 bands, k·p interpolation between the k-points): 31 s on 4 vCPUs (AMD EPYC).", "r²SCAN single point with independent-particle optics (8 atoms, 160 k-points, 1 k-point for the optics, 14 empty bands): 11 s on 4 vCPUs (AMD EPYC).", "Together these used 6.0 vCPU-minutes."]}}